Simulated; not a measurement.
{"fragment": "Si(CH3)(N(C(CH3)(NCH(CH3)2))(CH(CH3)2))", "formula": "SiC9H20N2", "face": "Co(0001)", "about": "Part of a network of reactions for the thermal atomic layer deposition of Co on itself. The slab was cut from the crystal at rev-vdW-DF2's lattice (a = 2.478, c = 4.003 Å), and is 6.0 Å thick, with its lowest 50% of atoms held. It's a magnet in rev-vdW-DF2, with up to 1.7 μB on an atom, and the learned potentials that proposed its structures take no spin. In rev-vdW-DF2's tests of this slab with Cl, CO and an adatom, a finer k-mesh than the energies' moved an energy of adsorption by up to 0.02 eV (1.2%), a wider cell (where the site was the same) by 0.01 eV (0.7%), and more held layers by 0.02 eV (0.9%), where the percentages are of those energies' mean size. r²SCAN+rVV10 makes the clean slab a stronger magnet than rev-vdW-DF2 does (1.80 μB an atom against 1.67), and can stand apart on it: counted from CH₄ and H₂, it puts a C atom 0.67 eV higher, against at most 0.13 on the pure metals without spin.", "method": "Plane-wave PAW DFT. rev-vdW-DF2 made the structures and vibrations, from starts that learned potentials proposed, and r²SCAN+rVV10, optB88-vdW and RPBE are single points on those structures. optB88-vdW is close kin to rev-vdW-DF2, so their agreement shows little, and RPBE has no dispersion, so it binds large fragments too weakly. A star marks what is adsorbed. Each fragment is alone in its cell on a clean face, where a film that grows is crowded and rough. Energies are electronic, with no zero-point energy unless they say so. The slab is Co100, with its lowest 50 atoms held, in a cell of 1.33 nm² by 25 Å, with a dipole correction. Its k-mesh is 2×2 shifted for structures and 2×2 shifted for energies, which are extrapolated from a Gaussian smearing of 0.2 eV. Each energy had a search for lower electronic states. rev-vdW-DF2's also tested for a magnet, and the other methods have spin only where it found one. Free molecules and solids were relaxed in rev-vdW-DF2 too, in cells and meshes of their own, and each method has one cutoff for them and the slab. Atoms count as bonded within 1.22 times the sum of their covalent radii plus 0.1 Å, and hollows of different stacking aren't told apart. Wavenumbers are with the slab held still, so by the reduced mass the stretch of a bond to one of its atoms is too low, by up to about half where that atom is much the lighter.", "search": "The learned potential PET-MAD relaxed 112 starts, which were made by docking it at random sites. It then tried 96 changes to the lowest. Another learned potential relaxed 144 more starts. DFT relaxed 4 of the proposed structures.", "known_errors": ["Against 9 binding energies of H, O and small molecules on Ru, Rh and Ir, derived from measurements, the mean absolute error was 0.33 eV (29% of the mean size) in rev-vdW-DF2, 0.49 (43%) in r²SCAN+rVV10, 0.33 (29%) in optB88-vdW and 0.29 (25%) in RPBE. In rev-vdW-DF2, all of them were too strong. RPBE's error is mostly that of NH₃ and two alkanes, which it binds too weakly or not at all. In rev-vdW-DF2, 7 differences between them of over 0.2 eV (0.61 on average) were 25% off, and 100% had the right sign. So rev-vdW-DF2 missed our pass mark (0.2 eV and 25%, with differences under 50% off and 85% right in sign). Trends between faces are barely tested. No measured case had a halogen, a precursor or a large ligand, or was on Mo or a compound.", "A random 75 early fragments were searched again, about three times as hard and from another seed. In rev-vdW-DF2 that found a state over 0.1 eV lower (3% of a mean formation energy) in 6 of them, by at most 0.8 eV. The larger ones among them had had about 50 to 65 starts on PET-MAD, where later ones have 112."], "first_starts_that_became_something_else_on_PET-MAD": {"Si(CH3)(N(C(CH2)(NCH(CH3)2))(CH(CH3)2))* + H*": 9, "[CH3][CH]([CH3])[N]1[C]2([CH3])[N]([CH]([CH3])[CH3])[Si]12[CH3]*": 6, "[CH2][C]12[N]([CH]([CH3])[CH3])[Si]1([CH2])[N]2[CH]([CH3])[CH3]* + 2 H*": 1, "[CH2][C]12[N]([CH]([CH3])[CH3])[Si]1([CH3])[N]2[CH]([CH3])[CH3]* + H*": 1}, "formation_energy_eV": {"reaction": "9 CH4(g) + SiH4(g) + 2 NH3(g) → Si(CH3)(N(C(CH3)(NCH(CH3)2))(CH(CH3)2))* + 13 H2(g)", "rev-vdW-DF2": 4.64, "r²SCAN+rVV10": 5.54, "optB88-vdW": 4.52, "RPBE": 9.05, "range": "4.53 eV, 76% of their mean size (1.02 eV without RPBE)", "signs": "agree"}, "in_rev-vdW-DF2": {"bonded": "Si to 3 Co; N to 1 Co (×2)", "bonds_to_the_slab_Å": {"Si5–Co(s)": [2.22, 2.23, 2.57], "N6–Co(s)": [2.23], "N12–Co(s)": [2.03]}, "own_bonds_Å": {"C1–Si5": 1.89, "Si5–N6": 1.9, "N6–C7": 1.41, "C7–C8": 1.51, "C7–N12": 1.31, "N12–C13": 1.49, "C13–C15": 1.53, "C13–C19": 1.53, "N6–C23": 1.51, "C23–C25": 1.53, "C23–C29": 1.53}, "bader_charge_e": 0.17, "bader_charges_e": {"C1": -0.7, "Si5": 1.53, "N6": -1.31, "C7": 0.95, "C8": 0.02, "N12": -1.1, "C13": 0.31, "C15": 0.02, "C19": 0.02, "C23": 0.28, "C25": 0.01, "C29": 0.01}, "work_function_eV": {"clean": 5.22, "with_it": 3.75}, "d_band_centre_of_the_bonded_atoms_when_clean_eV": -1.39, "moment_of_the_cell_μB": {"clean": 165.6, "with_it": 163.74}, "largest_move_of_a_slab_atom_Å": 0.18, "wavenumbers_cm-1": "54 66 75 84 98 110 114 130 139 144 170 176 185 188 201 223 231 251 263 270 286 305 332 356 383 408 427 436 527 564 579 671 700 712 753 770 779 855 887 893 903 933 934 972 1002 1007 1101 1109 1113 1119 1148 1156 1211 1219 1247 1277 1295 1331 1342 1351 1354 1367 1370 1388 1395 1414 1422 1423 1431 1433 1439 1443 1449 1455 1459 1522 2691 2697 2922 2925 2932 2938 2939 2979 2990 2990 3000 3001 3007 3007 3008 3016 3025 3026 3054 3093", "poses_and_their_eV_above_it_on_the_structures_mesh": [["Si to 3 Co; N to 1 Co (×2)", 0.0], ["Si to 3 Co; N to 2 Co", 0.04], ["Si to 3 Co; N to 1 Co; C to 1 Co; N to 2 Co", 0.14], ["Si to 3 Co; N to 1 Co; C to 1 Co; N to 2 Co", 0.35]], "structure_Å": "C1 0.00 0.00 3.37; H2 0.05 1.07 3.11; H3 0.73 -0.21 4.16; H4 -1.01 -0.21 3.75; Si5 0.31 -0.99 1.78; N6 0.21 -2.81 2.33; C7 -1.02 -3.06 2.95; C8 -1.05 -3.26 4.44; H9 -1.89 -2.72 4.90; H10 -1.17 -4.32 4.69; H11 -0.13 -2.90 4.90; N12 -2.10 -3.04 2.21; C13 -3.46 -3.07 2.82; H14 -4.13 -3.15 1.93; C15 -3.80 -4.33 3.63; H16 -3.44 -4.30 4.66; H17 -3.39 -5.22 3.13; H18 -4.89 -4.44 3.65; C19 -3.86 -1.75 3.48; H20 -3.36 -1.57 4.44; H21 -3.64 -0.91 2.80; H22 -4.94 -1.75 3.66; C23 1.47 -3.43 2.90; H24 2.13 -3.48 2.00; C25 2.27 -2.57 3.89; H26 3.22 -3.09 4.09; H27 2.52 -1.59 3.45; H28 1.76 -2.41 4.85; C29 1.29 -4.87 3.36; H30 2.27 -5.38 3.30; H31 0.60 -5.42 2.70; H32 0.94 -4.95 4.40; Co(s) 1.61 -0.76 0.01; Co(s) 0.31 -2.94 0.10; Co(s) -0.95 -0.73 -0.04; Co(s) -2.15 -2.93 0.18"}, "run_times": ["a search for a fragment's poses with the learned potential PET-MAD (132 atoms): 2,490 s on 16 vCPUs (Intel Xeon).", "relaxations with a learned potential, and not DFT (132 atoms): 40 s on one shared H100.", "rev-vdW-DF2 relaxation of a slab, 5 runs (100 to 132 atoms): 225 to 2,580 s each on 16 vCPUs (AMD EPYC, Intel Xeon).", "rev-vdW-DF2 single point on a slab, with a search for lower electronic states, 4 runs (100 to 132 atoms): 505 to 685 s each on 16 vCPUs (Intel Xeon).", "r²SCAN+rVV10 single point on a slab, with a search for lower electronic states, 2 runs (100 to 132 atoms): 836 to 1,196 s each on 16 vCPUs (Intel Xeon).", "optB88-vdW single point on a slab, with a search for lower electronic states, 2 runs (100 to 132 atoms): 289 to 416 s each on 16 vCPUs (AMD EPYC).", "RPBE single point on a slab, with a search for lower electronic states, 2 runs (100 to 132 atoms): 297 to 317 s each on 16 vCPUs (AMD EPYC, Intel Xeon).", "rev-vdW-DF2 force constants of an adsorbate by finite differences in the DFT code, 6 runs (132 atoms): 1,828 to 5,242 s each on 16 vCPUs (AMD EPYC, Intel Xeon)."]}